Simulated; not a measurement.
{"formula": "NiIrGe2", "space_group": "P2_1/m", "property": "Bader charges", "method": {"name": "r²SCAN, with Bader's analysis of the density", "program": "our DFT code", "known_error": "In our tests on over 100 crystals, our DFT code's and VASP's mean charges of an element differed by 0.01 e in the median, and by about 0.3 e at most, in perchlorates, where our DFT code's match a calculation with all the electrons."}, "notes": ["A Bader charge is not an oxidation state: in a salt it's usually smaller, and in an alloy it also counts how the atoms share the space.", "Our own script averages the atoms' charges, and gives any maximum of the density on a bond between two like atoms of a non-metal or metalloid to those atoms.", "Electrons between the atoms, as in an electride, count as an atom's unless the density has a maximum there.", "The values leave out spin–orbit coupling."], "caution": "The crystal's structure or ground state is in some doubt; see the notes after the results.", "structure": {"cell": {"a": 5.283, "b": 3.599, "c": 6.16, "beta": 90.11}, "sites": [["Ni", "2e", 0.0054, 0.25, 0.2109], ["Ir", "2e", 0.5004, 0.25, 0.2971], ["Ge", "2e", 0.1885, 0.25, 0.5898], ["Ge", "2e", 0.6993, 0.25, 0.922]], "relaxed_in": "r²SCAN", "starting_structure": "a calculated one from the Open Quantum Materials Database"}, "values": {"mean_charges_e": {"Ni": -0.06, "Ir": -0.74, "Ge": 0.4}, "mean_basin_volumes_Å3": {"Ni": 12.1, "Ir": 18.5, "Ge": 14.0}}, "ground_state": {"method": "r²SCAN", "program": "our DFT code", "energy_above_hull_meV_per_atom": 15, "magnetic_order": "none"}, "notes_on_the_results": {"notes": ["The remaining notes are on the crystal's structure and ground state.", "The crystal lies 15 meV per atom above another structure of this formula, one from OQMD in space group Pmn2_1."]}, "run_times": {"this_property": ["Our DFT code, r²SCAN single point with Bader charges (8 atoms, 720 k-points): 17 s on 16 vCPUs (AMD EPYC)."]}}